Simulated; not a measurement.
{"formula": "SrRu2IrGa4", "space_group": "R-3m", "property": "Bader charges", "method": {"name": "r²SCAN, with Bader's analysis of the density", "program": "our DFT code", "known_error": "In our tests on over 100 crystals, our DFT code's and VASP's mean charges of an element differed by 0.01 e in the median, and by about 0.3 e at most, in perchlorates, where our DFT code's match a calculation with all the electrons."}, "notes": ["Sites are numbered by element in the order of the structure's list, and are given only where an element's atoms differ by 0.05 e or more.", "A Bader charge is not an oxidation state: in a salt it's usually smaller, and in an alloy it also counts how the atoms share the space.", "Our own script averages the atoms' charges, and gives any maximum of the density on a bond between two like atoms of a non-metal or metalloid to those atoms.", "Electrons between the atoms, as in an electride, count as an atom's unless the density has a maximum there.", "The values leave out spin–orbit coupling."], "structure": {"cell": {"a": 4.214, "c": 27.794}, "sites": [["Sr", "3a", 0, 0, 0], ["Ru", "6c", 0, 0, 0.2298], ["Ir", "3b", 0, 0, 0.5], ["Ga", "6c", 0, 0, 0.1328], ["Ga", "6c", 0, 0, 0.4087]], "relaxed_in": "r²SCAN", "starting_structure": "a calculated one from the Alexandria database"}, "values": {"mean_charges_e": {"Sr": 1.38, "Ru": -0.74, "Ir": -1.01, "Ga": 0.28}, "charges_of_unlike_sites_e": {"Ga1": 0.62, "Ga2": -0.06}, "mean_basin_volumes_Å3": {"Sr": 20.0, "Ru": 20.9, "Ir": 18.1, "Ga": 15.7}}, "ground_state": {"method": "r²SCAN", "program": "our DFT code", "energy_above_hull_meV_per_atom": 109, "magnetic_order": "none"}, "run_times": {"this_property": ["Our DFT code, r²SCAN single point with Bader charges (8 atoms, 722 k-points): 30 s on 4 vCPUs (Intel Xeon)."]}}